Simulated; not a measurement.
{"formula": "La5IrS4", "space_group": "I4/mmm", "property": "electric field gradients and quadrupole couplings", "method": {"name": "r²SCAN+rVV10", "program": "dft", "known_error": "These runs use's own PAW data, which differ from the ground state's."}, "notes": ["The gradients are for atoms at rest. Vzz is the tensor's principal value of largest size. A coupling is the size of eQVzz/h, for the isotope's tabulated quadrupole moment Q (Stone, IAEA, INDC(NDS)-0833, 2021). A site's number counts its element's sites in the structure's order.", "Spin–orbit coupling is left out, which can move the gradients at and beside Ir. In our tests it moved some heavy elements' by next to nothing, and Bi's in Bi₂Se₃ by over half."], "structure": {"cell": {"a": 4.173, "c": 29.325}, "sites": [["La", "2a", 0, 0, 0], ["La", "4e", 0, 0, 0.202], ["La", "4e", 0, 0, 0.4032], ["Ir", "2b", 0, 0, 0.5], ["S", "4e", 0, 0, 0.1018], ["S", "4e", 0, 0, 0.3023]], "relaxed_in": "r²SCAN+rVV10", "starting_structure": "a calculated one from the Alexandria database"}, "values": {"sites": {"La1": {"Vzz_1e21_V_per_m2": 1.61, "asymmetry": 0.0, "isotope": "139La", "quadrupole_coupling_size_MHz": 8.02, "highest_NQR_line_MHz": 1.72}, "La2": {"Vzz_1e21_V_per_m2": -1.64, "asymmetry": 0.0, "isotope": "139La", "quadrupole_coupling_size_MHz": 8.16, "highest_NQR_line_MHz": 1.75}, "La3": {"Vzz_1e21_V_per_m2": 2.15, "asymmetry": 0.0, "isotope": "139La", "quadrupole_coupling_size_MHz": 10.7, "highest_NQR_line_MHz": 2.3}, "Ir": {"Vzz_1e21_V_per_m2": 25.4, "asymmetry": 0.0, "Vzz_axis": "along c (towards a neighbouring La)", "isotope": "191Ir", "quadrupole_coupling_size_MHz": 501, "highest_NQR_line_MHz": 251}, "S1": {"Vzz_1e21_V_per_m2": -0.89, "asymmetry": 0.0, "isotope": "33S", "quadrupole_coupling_size_MHz": 1.5, "highest_NQR_line_MHz": 0.75}, "S2": {"Vzz_1e21_V_per_m2": -0.12, "asymmetry": 0.0, "isotope": "33S", "quadrupole_coupling_size_MHz": 0.203, "highest_NQR_line_MHz": 0.102}}}, "ground_state": {"method": "r²SCAN+rVV10", "program": "dft", "energy_above_hull_meV_per_atom": 20, "magnetic_order": "none"}, "notes_on_the_results": {"notes": ["By Löwdin's projections in the DFT code, Ir's d orbitals hold 8.15 electrons, and dxy + dx²−y² − (dxz + dyz)/2 − dz² is +0.11, with z along the axis of Vzz. These counts move charge from anions to cations, so they compare only between sites with like neighbours, and to about 0.03 electron. A positive imbalance makes Vzz more positive, but uneven p orbitals, which aren't counted, often outweigh it.", "The gradient at Ir is less sure than the known error says.", "At La1, La2, La3, S1 and S2, a coarser mesh of k-points may change the gradient by up to a quarter, or by 0.04 × 10²¹ V/m² where it is small."]}, "run_times": {"this_property": ["r²SCAN+rVV10 single point with electric field gradients (10 atoms, 1,600 k-points): 89 s on 4 vCPUs (Intel Xeon).", "r²SCAN+rVV10 single point with electric field gradients on a coarser k-mesh as a check (10 atoms, 675 k-points): 30 s on 4 vCPUs (Intel Xeon).", "r²SCAN+rVV10 single point (10 atoms, 400 k-points): 28 s on 4 vCPUs (AMD EPYC).", "Together these used 9.8 vCPU-minutes."]}}